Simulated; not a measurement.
{"formula": "Tl3PmHo2Se6", "space_group": "C2/m", "property": "band gap", "method": {"name": "HSE06, without phonons or spin–orbit coupling, but for the values that name the coupling", "program": "our DFT code", "known_error": "In our tests on six semiconductors with 4f electrons in the core, HSE06's gap was narrower than the measured one, mostly an edge of absorption, by 0.35 eV on average and by up to 0.6."}, "notes": ["Real 4f levels can lie within the gap, and absorb light below it.", "Coordinates of k are in the reciprocal axes of the conventional cell.", "The remaining notes are on the crystal's structure and ground state.", "Pm and Ho are calculated as trivalent, with their 4f electrons held in the core, so those moments and levels are left out. Their PAW files are pslibrary's, regenerated with an added f projector that was set by agreement with VASP.", "The ground state's values with spin–orbit coupling are our DFT code's without it, plus the changes that VASP finds in r²SCAN, since our DFT code can't add it with our PAW files that hold 4f electrons in the core."], "values": {"band_gap_eV": 1.71, "gap_type": "indirect", "valence_top_at": "zone-boundary point k = (0, 0, 0.5)", "conduction_bottom_at": "zone-boundary point k = (0.5, 0.5, −0.5)", "least_direct_gap_eV": 2.14, "least_direct_gap_at": "zone-boundary point k = (0, 0, 0.5)", "band_gap_with_spin_orbit_eV": 1.67, "least_direct_gap_with_spin_orbit_eV": 1.96}, "structure": {"cell": {"a": 7.198, "b": 12.463, "c": 8.053, "beta": 107.33}, "sites": [["Tl", "2a", 0, 0, 0], ["Tl", "4g", 0, 0.3355, 0], ["Pm", "2d", 0, 0.5, 0.5], ["Ho", "4h", 0, 0.1669, 0.5], ["Se", "4i", 0.2267, 0, 0.7056], ["Se", "8j", 0.2401, 0.3292, 0.7078]], "relaxed_in": "r²SCAN+rVV10", "starting_structure": "a calculated one from the Alexandria database"}, "ground_state": {"method": "r²SCAN+rVV10", "program": "our DFT code", "energy_above_hull_meV_per_atom": 2, "band_gap_eV": 1.41, "band_gap_with_spin_orbit_eV": 1.37, "magnetic_order_without_4f_moments": "none"}, "notes_on_the_results": {"notes": ["The gap with spin–orbit coupling is HSE06's, less the 0.04 eV that the coupling takes from the gap in VASP's r²SCAN on this structure. That is only an estimate. The least direct gap with it is estimated in the same way. The coupling can't be added in our DFT code, since our PAW files with 4f electrons in the core are only scalar-relativistic."]}, "run_times": {"this_property": ["Our DFT code, HSE06 single point with band energies (12 atoms, 48 k-points, bands at 4 k-points): 4.5 min on 16 vCPUs (Intel Xeon)."]}}